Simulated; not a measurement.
{"formula": "Ca2AgSn", "space_group": "P4/mmm", "property": "Mössbauer parameters", "of": {"nucleus": "119Sn"}, "method": {"name": "r²SCAN", "program": "dft", "known_error": "In our tests its isomer shifts missed 27 measured ones by 0.12 mm/s on average, and its splittings were typically a quarter off, and too large for tin(II)."}, "notes": ["The parameters are for atoms at rest. Velocities are for the γ ray of 23.87 keV. The splitting has the sign of eQVzz, for the excited level's tabulated quadrupole moment Q of −132 mb (Stone, IAEA, INDC(NDS)-0833, 2021).", "The isomer shift is against CaSnO₃ or SnO₂, from the density at the nucleus by a straight line that is fitted to the measured shifts of 27 sites. How well it ranks similar crystals hasn't been tested.", "Spin–orbit coupling is left out, which can move the gradients at and beside Sn. In our tests it moved some heavy elements' by next to nothing, and Bi's in Bi₂Se₃ by over half."], "caution": "The crystal's structure or ground state is in some doubt; see the notes after the results.", "values": {"sites": {"Sn": {"isomer_shift_mm_per_s": 2.08, "quadrupole_splitting_mm_per_s": -1.33, "Vzz_1e21_V_per_m2": 16.0, "asymmetry": 0, "Vzz_axis": "along c (towards a neighbouring Sn)"}}}, "structure": {"cell": {"a": 5.411, "c": 3.63}, "sites": [["Ca", "2e", 0, 0.5, 0.5], ["Ag", "1a", 0, 0, 0], ["Sn", "1c", 0.5, 0.5, 0]], "relaxed_in": "r²SCAN", "starting_structure": "a calculated one from the Alexandria database"}, "ground_state": {"method": "r²SCAN", "program": "dft", "energy_above_hull_meV_per_atom": 58, "magnetic_order": "none"}, "notes_on_the_results": {"notes": ["By Löwdin's projections, Sn's valence shell holds 1.48 s and 3.34 p electrons, of which the p orbital along the axis of Vzz holds 0.91 electrons, and the two across it 1.21 each on average. These counts move charge from anions to cations, so they compare only between sites with like neighbours, and to about 0.03 electron. In our tests such counts followed large changes of a gradient, but not always those of about 10%. In a few test crystals an s electron was worth about +3.6 mm/s of shift, and a p electron −0.4.", "The remaining notes are on the crystal's structure and ground state.", "Another structure of this formula, one from the Materials Project in space group Fm-3m, lies 33 meV per atom below the crystal."]}, "run_times": {"this_property": ["r²SCAN single point with electric field gradients (4 atoms, 9,450 k-points): 19 s on 16 vCPUs (Intel Xeon).", "r²SCAN single point with electric field gradients (4 atoms, 3,630 k-points): 17 s on 4 vCPUs (AMD EPYC).", "r²SCAN single point (4 atoms, 1,944 k-points): 14 s on 4 vCPUs (AMD EPYC).", "Together these used 7.1 vCPU-minutes."]}}